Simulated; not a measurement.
{"formula": "GaPoBr", "space_group": "P2_1/c", "property": "point defect", "of": {"defect": "interstitial H"}, "method": {"name": "DD-RSH-CAM supercell at one k-point, with the atoms held where r²SCAN+rVV10 left them after a search in PBEsol, and corrected for its size", "program": "VASP 6.6.1, with our DFT code for the band gap and the permittivities, and pydefect 0.10.1 for the correction", "known_error": "Hydrogen's levels were 0.13 eV from measured ones on average in eight semiconductors."}, "notes": ["Charges from +1 to −1 were calculated, in a supercell of 48 atoms whose images lie 11.0 Å apart. There, at one mean-value k-point, away from Γ, VASP relaxed eleven defect structures with PBEsol, and then, with r²SCAN+rVV10, the best at each charge that the defect held. A relaxation stops, often at its first step in the second functional, once it is predicted to gain under 4 meV more in the first or 8 meV in the second, and that gain is counted. One that runs out of steps may have up to 50 meV left. The size correction (after Kumagai and Oba) uses a static permittivity of 6.0 to 12.3 by axis.", "VASP then ran DD-RSH-CAM on four of the defect's structures and on the perfect cell, with the atoms held. Those are the states that were stable in r²SCAN or might become so, and the hybrid hasn't tested any other charge. The valence-band top is the perfect cell's highest level, moved by r²SCAN's step from its k-point to the true top, and the gap of 2.6 eV is DD-RSH-CAM's by our DFT code. These values leave out spin–orbit coupling, which narrows the ground state's gap by 0.56 eV. DD-RSH-CAM's share of exact exchange falls from 100% at short range to 15% at long range, which is the inverse of the crystal's electronic permittivity, and is half way between at 0.4 Å.", "Only its likeliest places were calculated, so a lower one may have been missed. Only the nearest neighbours are listed, so longer bonds may be left out.", "The remaining notes are on the crystal's structure and ground state.", "Nearly all the compounds of Po from which the hull is built are copies of like elements' compounds, so a missing competing phase is likelier than usual.", "Without spin–orbit coupling, the gap in r²SCAN+rVV10 of a compound of Pb, Bi or Po can be far wider than the real one, as it is in PbTe and Bi₂Te₃.", "With spin–orbit coupling a gap in r²SCAN+rVV10 is usually too narrow, so it needn't be nearer the real one than the gap without."], "caution": "The crystal's structure or ground state is in some doubt; see the notes after the results.", "values": {"host_band_gap_eV": 2.64, "stable_charges": [1, -1], "transition_levels": [{"charges": "+1/-1", "above_valence_band_eV": 1.46, "below_conduction_band_eV": 1.18}]}, "structure": {"cell": {"a": 7.424, "b": 7.317, "c": 8.154, "beta": 117.71}, "sites": [["Ga", "4e", 0.0341, 0.1999, 0.3983], ["Po", "4e", 0.2063, 0.6379, 0.9322], ["Br", "4e", 0.3195, 0.1153, 0.0833]], "relaxed_in": "r²SCAN+rVV10", "starting_structure": "a guess, made by putting other elements into another crystal's structure, with its cell estimated from like compounds, by learned potentials and a fit to DFT's volumes"}, "ground_state": {"method": "r²SCAN+rVV10", "program": "our DFT code", "energy_above_hull_meV_per_atom": 20, "magnetic_order": "none"}, "notes_on_the_results": {"notes": ["As the Fermi level rises through the gap, the defect's charge goes from +1 to −1. (+1/−1) lies 1.46 eV above the valence-band top and 1.18 eV below the conduction-band bottom. It takes more than one electron at once (negative U), and there the charge 0 lies 0.39 eV higher.", "Counting from the valence-band top, the study from r²SCAN+rVV10's energies, in HSE06's gap of 2.2 eV, has (+1/−1) at 1.13 eV. That puts (+1/−1) 1.07 eV below HSE06's conduction-band bottom.", "At a charge of +1, it has 1 Po at 1.78 Å, and one Ga atom has moved 1.3 Å away from it. At a charge of −1, it has 1 Ga at 1.53 Å, and one Ga atom has moved 1.6 Å towards it.", "The remaining notes are on the crystal's structure and ground state.", "The crystal lies 20 meV per atom above another structure of this formula, one built by analogy with a form of GaTeCl, in space group Pnnm."]}, "run_times": {"this_property": ["Our DFT code, r²SCAN DFPT permittivity and Born charges with their ground state (12 atoms, 36 k-points, 360-point k-mesh for the field's response in a reduced basis): 19 min on 16 vCPUs (Intel Xeon).", "Our DFT code, RPA@r²SCAN dielectric matrix at one q-point with its ground state (12 atoms, 2 k-points, 1,636 empty bands, 150 eV screening cutoff): 82 s on 16 vCPUs (Intel Xeon).", "Our DFT code, DD-RSH-CAM single point (12 atoms, 30 k-points): 2.7 min on 16 vCPUs (Intel Xeon).", "Our DFT code, DD-RSH-CAM's screened stand-in single point with band energies (12 atoms, 30 k-points, bands at 2 k-points): 3.8 min on 16 vCPUs (Intel Xeon).", "Our DFT code, r²SCAN single point (12 atoms, 30 k-points): 18 s on 4 vCPUs (Intel Xeon).", "Our DFT code, r²SCAN single point (12 atoms, 5×5×5 k-mesh): 14 s on 16 vCPUs (Intel Xeon).", "Our DFT code, r²SCAN single point with band energies (12 atoms, 30 k-points, bands at 85 k-points): 25 s on 16 vCPUs (Intel Xeon).", "Our DFT code, r²SCAN single point with band energies, 3 runs (12 atoms): from 23 s (30 k-points, bands at 10 k-points) to 44 s (48 k-points, bands at 4 k-points) on 4 vCPUs (Intel Xeon), summing to 1.7 min.", "Our DFT code, HSE06 single point with band energies (12 atoms, 30 k-points, bands at 2 k-points): 3.3 min on 16 vCPUs (Intel Xeon).", "Our DFT code, r²SCAN DFPT Γ-point phonons, permittivity and Born charges with their ground state (12 atoms, 36 k-points, 360-point k-mesh for the field's response in a reduced basis): 26 min on 16 vCPUs (Intel Xeon).", "pydefect, finite-size charge corrections, 21 runs: 2 to 5 s each on 4 vCPUs, summing to 63 s.", "Its runs, timed or not, include those on the perfect crystal, and the semilocal search for the defect's structures."]}}